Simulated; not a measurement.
{"formula": "SiC", "space_group": "R3m", "property": "point defect", "of": {"defect": "B on Si's site", "site": ["Si", "3a", 0, 0, 0.7084]}, "method": {"name": "HSE06 supercell at one k-point, with the atoms held where r²SCAN left them after a search in PBEsol, and corrected for its size", "program": "VASP 6.6.1, with our DFT code for the band gap and the permittivities, and pydefect 0.10.1 for the correction"}, "notes": ["Only the nearest neighbours are listed, so longer bonds may be left out.", "The remaining notes are on the crystal's structure and ground state.", "The gap in r²SCAN is typically 20 to 30% too narrow, by our tests."], "caution": "Some of these results are doubtful; see the notes after them.", "structure": {"cell": {"a": 3.079, "c": 60.41}, "sites": [["Si", "3a", 0, 0, 0], ["Si", "3a", 0, 0, 0.0834], ["Si", "3a", 0, 0, 0.2083], ["Si", "3a", 0, 0, 0.2917], ["Si", "3a", 0, 0, 0.4584], ["Si", "3a", 0, 0, 0.5833], ["Si", "3a", 0, 0, 0.7084], ["Si", "3a", 0, 0, 0.8333], ["C", "3a", 0, 0, 0.0312], ["C", "3a", 0, 0, 0.1146], ["C", "3a", 0, 0, 0.2395], ["C", "3a", 0, 0, 0.3229], ["C", "3a", 0, 0, 0.4896], ["C", "3a", 0, 0, 0.6147], ["C", "3a", 0, 0, 0.7397], ["C", "3a", 0, 0, 0.8646]], "relaxed_in": "r²SCAN", "starting_structure": "a measured one from the Crystallography Open Database"}, "values": {"host_band_gap_eV": 2.61, "stable_charges": [0, -1], "transition_levels": [{"charges": "0/-1", "above_valence_band_eV": null, "below_conduction_band_eV": null}]}, "ground_state": {"method": "r²SCAN", "program": "our DFT code", "energy_above_hull_meV_per_atom": 0, "magnetic_order": "none"}, "notes_on_the_results": {"notes": ["Charges from +1 to −1 were calculated, in a supercell of 144 atoms whose images lie 9.2 Å apart. There, at one mean-value k-point, away from Γ, VASP relaxed ten defect structures with PBEsol, and then, with r²SCAN, the best at each charge that the defect held. A relaxation stops, often at its first step in the second functional, once it is predicted to gain under 4 meV more in the first or 8 meV in the second, and that gain is counted. One that runs out of steps may have up to 50 meV left. The size correction (after Kumagai and Oba) uses a static permittivity of 9.8 to 10.1 by axis. Of three sites it is on the one that is lowest at a charge of −1, by 0.03 and 0.05 eV in PBEsol. Its other charges were started only there, and on another site its levels may differ. Of the eight sites that Si has, only three were calculated.", "VASP then ran HSE06 on three of the defect's structures and on the perfect cell, with the atoms held. Those are the states that were stable in r²SCAN or might become so, and the hybrid hasn't tested any other charge. The valence-band top is the perfect cell's highest level, moved by r²SCAN's step from its k-point to the true top, and the gap of 2.6 eV is HSE06's by our DFT code.", "A carrier that is widely spread in r²SCAN isn't shown to be localised in the hybrid. In so small a cell its exchange with itself and the size correction then make its level too deep, so that isn't settled. In our tests such acceptors came out 0.15 to 0.35 eV deeper than measured.", "As the Fermi level rises through the gap, the defect's charge goes from 0 to −1. (0/−1) isn't settled, and came out 0.33 eV above the valence-band top and 2.28 eV below the conduction-band bottom. No positive state was found to be stable in the gap (though the crossing (+1/0) lies only 0.07 eV inside the valence band).", "Counting from the valence-band top, the study from r²SCAN's energies, in the same gap, has (0/−1) shallow, about 0.15 eV from the valence-band top by a hydrogen-like model. Not all of that study's levels are settled.", "At a charge of −1, it has 4 C at 1.77 Å, where Si had 4 C at 1.89 Å. At a charge of 0, with one unpaired electron and 42% of the atoms' spin on five C, it has 4 C at 1.74 to 1.82 Å, where Si had 4 C at 1.89 Å.", "HSE06 often makes so wide a gap too narrow, by a few tenths of an eV or, in the widest, by over 2 eV, so levels may lie further from one edge or both than is given, and one just inside the true gap may be missed."], "on_the_method": {"known_error": "Only two deep acceptors' levels were checked, which were 0.06 and 0.13 eV deeper than measured."}}, "run_times": {"this_property": ["Our DFT code, r²SCAN single point (16 atoms, 64 k-points): 6 s on 4 vCPUs (Intel Xeon 6975P-C).", "Our DFT code, HSE06 single point with band energies (16 atoms, 64 k-points, bands at 1 k-point): 32 s on 16 vCPUs (Intel Xeon).", "Our DFT code, r²SCAN single point with band energies (16 atoms, 121 k-points, bands at 4 k-points): 5 s on 4 vCPUs (AMD EPYC 9R45).", "Our DFT code, r²SCAN DFPT Γ-point phonons, permittivity and Born charges with their ground state (16 atoms, 64 k-points, further k-points of its own for the field's response): 25 s on 16 vCPUs (AMD EPYC).", "pydefect, finite-size charge corrections, 13 runs: 2 to 4 s each on 4 vCPUs (AMD EPYC), summing to 36 s.", "Its runs, timed or not, include those on the perfect crystal, and the semilocal search for the defect's structures."]}}